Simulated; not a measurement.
{"formula": "TlIn2I3", "space_group": "P2_1/m", "property": "electric field gradients and quadrupole couplings", "method": {"name": "r²SCAN+rVV10", "program": "dft", "known_error": "In our tests on 74 crystals, 83 quadrupole couplings of various elements lay typically 10% from the measured ones, and within 25% four times in five, though small ones can be far off."}, "notes": ["The gradients are for atoms at rest. Vzz is the tensor's principal value of largest size. A coupling is the size of eQVzz/h, for the isotope's tabulated quadrupole moment Q (Stone, IAEA, INDC(NDS)-0833, 2021). A site's number counts its element's sites in the structure's order.", "Spin–orbit coupling is left out, which can move the gradients at and beside Tl, In and I. In our tests it moved some heavy elements' by next to nothing, and Bi's in Bi₂Se₃ by over half.", "We haven't compared a gradient at Tl with measurement, so the known error doesn't cover it.", "The remaining notes are on the crystal's structure and ground state.", "Without spin–orbit coupling, the gap in r²SCAN+rVV10 of a halide of Tl or Pb is typically about 10% too narrow.", "With spin–orbit coupling a gap in r²SCAN+rVV10 is usually too narrow, so it needn't be nearer the real one than the gap without."], "structure": {"cell": {"a": 6.818, "b": 4.804, "c": 13.616, "beta": 96.95}, "sites": [["Tl", "2e", 0.0837, 0.25, 0.2012], ["In", "2e", 0.29, 0.25, 0.8678], ["In", "2e", 0.3332, 0.25, 0.5341], ["I", "2e", 0.5718, 0.25, 0.2848], ["I", "2e", 0.7365, 0.25, 0.9539], ["I", "2e", 0.9092, 0.25, 0.6153]], "relaxed_in": "r²SCAN+rVV10", "starting_structure": "a calculated one from the Alexandria database"}, "values": {"sites": {"Tl": {"Vzz_1e21_V_per_m2": 1.79, "asymmetry": 0.23}, "In1": {"Vzz_1e21_V_per_m2": -4.65, "asymmetry": 0.14, "isotope": "115In", "quadrupole_coupling_size_MHz": 86.8, "highest_NQR_line_MHz": 14.4}, "In2": {"Vzz_1e21_V_per_m2": -3.53, "asymmetry": 0.52, "isotope": "115In", "quadrupole_coupling_size_MHz": 65.8, "highest_NQR_line_MHz": 10.7}, "I1": {"Vzz_1e21_V_per_m2": -6.45, "asymmetry": 0.09, "Vzz_axis": "towards a neighbouring Tl", "isotope": "127I", "quadrupole_coupling_size_MHz": 107, "highest_NQR_line_MHz": 32.2}, "I2": {"Vzz_1e21_V_per_m2": 5.17, "asymmetry": 0.62, "Vzz_axis": "towards a neighbouring In", "isotope": "127I", "quadrupole_coupling_size_MHz": 86.0, "highest_NQR_line_MHz": 24.2}, "I3": {"Vzz_1e21_V_per_m2": 1.86, "asymmetry": 0.35, "Vzz_axis": "at 12° to its shortest bond (to In)", "isotope": "127I", "quadrupole_coupling_size_MHz": 31.0, "highest_NQR_line_MHz": 9.08}}}, "ground_state": {"method": "r²SCAN+rVV10", "program": "dft", "energy_above_hull_meV_per_atom": 3, "magnetic_order": "none"}, "notes_on_the_results": {"notes": ["By Löwdin's projections, I1's p orbital along the axis of Vzz holds 1.76 electrons, and the two across it 1.72 each on average; I2's p orbital along the axis of Vzz holds 1.70 electrons, and the two across it 1.75 each on average; I3's p orbital along the axis of Vzz holds 1.72 electrons, and the two across it 1.74 each on average. These counts move charge from anions to cations, so they compare only between sites with like neighbours, and to about 0.03 electron. In our tests an imbalance of under 0.2 electron followed the gradient poorly."]}, "run_times": {"this_property": ["r²SCAN+rVV10 single point with electric field gradients (12 atoms, 80 k-points): 12 s on 16 vCPUs (Intel Xeon).", "r²SCAN+rVV10 single point (12 atoms, 80 k-points): 18 s on 16 vCPUs (Intel Xeon).", "Together these used 8.0 vCPU-minutes."]}}